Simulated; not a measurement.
{"formula": "Pt2Au2Zn3", "space_group": "C2/m", "property": "electric field gradients and quadrupole couplings", "method": {"name": "r²SCAN", "program": "dft", "known_error": "These runs use's own PAW data, which differ from the ground state's."}, "notes": ["The gradients are for atoms at rest. Vzz is the tensor's principal value of largest size. A coupling is the size of eQVzz/h, for the isotope's tabulated quadrupole moment Q (Stone, IAEA, INDC(NDS)-0833, 2021). A site's number counts its element's sites in the structure's order.", "Spin–orbit coupling is left out, which can move the gradients at and beside Pt and Au. In our tests it moved some heavy elements' by next to nothing, and Bi's in Bi₂Se₃ by over half.", "We haven't compared a gradient at Pt with measurement, so the known error doesn't cover it."], "caution": "Some of these results are doubtful; see the notes after them.", "values": {"sites": {"Pt": {"Vzz_1e21_V_per_m2": 19.6, "asymmetry": 0.1}, "Au": {"Vzz_1e21_V_per_m2": 20.0, "asymmetry": 0.34, "Vzz_axis": "at 60° to its shortest bond (to Zn)", "isotope": "197Au", "quadrupole_coupling_size_MHz": 265, "highest_NQR_line_MHz": 135}, "Zn1": {"Vzz_1e21_V_per_m2": -5.7, "asymmetry": 0.58, "isotope": "67Zn", "quadrupole_coupling_size_MHz": 16.8, "highest_NQR_line_MHz": 4.76}, "Zn2": {"Vzz_1e21_V_per_m2": -4.61, "asymmetry": 0.81, "isotope": "67Zn", "quadrupole_coupling_size_MHz": 13.6, "highest_NQR_line_MHz": 3.71}}}, "structure": {"cell": {"a": 8.108, "b": 4.098, "c": 7.564, "beta": 116.27}, "sites": [["Pt", "4i", 0.2153, 0, 0.3694], ["Au", "4i", 0.2526, 0, 0.8656], ["Zn", "2a", 0, 0, 0], ["Zn", "4i", 0.494, 0, 0.2962]], "relaxed_in": "r²SCAN", "starting_structure": "a calculated one from the Alexandria database"}, "ground_state": {"method": "r²SCAN", "program": "dft", "energy_above_hull_meV_per_atom": 99, "magnetic_order": "none"}, "notes_on_the_results": {"notes": ["By Löwdin's projections in the DFT code, Au's d orbitals hold 9.76 electrons, and dxy + dx²−y² − (dxz + dyz)/2 − dz² is −0.03, with z along the axis of Vzz. These counts move charge from anions to cations, so they compare only between sites with like neighbours, and to about 0.03 electron. A positive imbalance makes Vzz more positive, but uneven p orbitals, which aren't counted, often outweigh it.", "The gradient at Pt is what is left of large parts that cancel.", "The gradient at Au is less sure than the known error says. Those of linear gold(I) were 11 to 38% too small, and those of square-planar gold(III) up to 1.9 mm/s off, most of all where the measured one is near zero.", "At Pt, Zn1 and Zn2, a coarser mesh of k-points may change the gradient by up to a quarter, or by 0.04 × 10²¹ V/m² where it is small.", "Where the asymmetry is near 1, Vzz's sign and axis say little."]}, "run_times": {"this_property": ["r²SCAN single point with electric field gradients (7 atoms, 3,600 k-points): 28 s on 16 vCPUs (Intel Xeon).", "r²SCAN single point with electric field gradients on a coarser k-mesh as a check (7 atoms, 1,792 k-points): 88 s on 4 vCPUs (Intel Xeon).", "r²SCAN single point (7 atoms, 720 k-points): 61 s on 4 vCPUs (Intel Xeon).", "Together these used 17 vCPU-minutes."]}}